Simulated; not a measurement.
{"material": "amorphous Bi₅₈Ti₁₉Te₂₃ oxide", "family": "optical oxide films and glasses", "design": {"base": "Bi", "second": "Ti", "second_percent": 19, "third": "Te", "third_percent": 23, "fourth": null, "fourth_percent": 0}, "nominal_atomic_percent": {"Bi": 21.4, "O": 63.1, "Te": 8.49, "Ti": 7.01}, "method": "One cell of this glass, which learned potentials quenched from the melt and DFT then relaxed. One cell's values scatter about the glass's. Springs kept the hot anions from pairing. So fast a quench leaves more disorder than a real glass has, and the composition may really crystallise or unmix. VASP then calculated the cells in r²SCAN+rVV10 at one k-point, without spin. A cell counts as relaxed if no force is over 0.15 eV/Å. A learned potential proposes how the ions follow a strain or a field, and directions in which it slides are pinned. That can leave one cell's modulus a fifth too high. The moduli are Voigt's averages, an upper bound. Neighbours are counted within 1.32 times the cation's usual distance to its three nearest anions, and their means are over the cations. The mean bond length averages each kind of bond's median. The formation energy is from the elements' crystals and molecules, whose runs had their own cutoff and k-meshes, with no correction. The electrons' responses are plain r²SCAN's. The spectrum is of independent electrons on a finer mesh, with the empty bands raised by HSE06's shift. Tauc's line is fitted where α is 30,000 to 200,000 per cm, and no gap is given where it ends well below the cells' lowest transitions. The index is at 633 nm, from ε∞ in a finite field, with that spectrum's dispersion.", "check_against_measurements": {"summary": "Against measurements on dense films and bulk glasses of oxides and oxynitrides, this method's mean error, and its root-mean-square error in a change, were: density 1% low and 5% (45 cases); Young's modulus 18% low and 21% (29 cases); index 1% high and 3% (34 cases); dielectric constant κ 3% low and 37% (76 cases); Tauc gap 13% low and 23% (31 cases, and 1 with no value). Over amorphous materials of all sorts, they were 1% high and 2% for 50 bond lengths, and 1% high and 13% for 53 coordination numbers. No formation energy or thermal conductivity was compared.", "properties": {"density": {"bar": "met", "least_change_taken_as_resolved": "12%"}, "Young's modulus": {"bar": "missed, with an error in a change of 21% (23% among films), against a bar of 11% and 64% for predicting no change", "least_change_taken_as_resolved": "26%"}, "refractive index": {"bar": "missed, with an error in a change of 4.1% among films, against a bar of 3.5% and 19% for predicting no change", "least_change_taken_as_resolved": "7%"}, "dielectric constant κ": {"bar": "missed, with an error in a change of 37% (45% among films), against a bar of 15% and 90% for predicting no change", "least_change_taken_as_resolved": "57%"}, "Tauc gap": {"bar": "missed, with an error in a change of 23%, against a bar of 9% and 39% for predicting no change", "least_change_taken_as_resolved": "26%"}, "mean bond length": {"bar": "missed, with an error in a change of 2.7% among films, against a bar of 2% and 22% for predicting no change", "least_change_taken_as_resolved": "4%"}, "mean coordination number": {"bar": "missed, with an error in a change of 13% (15% among films), against a bar of 10% and 69% for predicting no change", "least_change_taken_as_resolved": "17%"}}}, "atoms_in_the_cell": {"Bi": 22, "O": 63, "Te": 8, "Ti": 7}, "density_g_per_cm3": 7.244, "youngs_modulus_gpa": 53.954, "mean_coordination": 5.054, "mean_bond_length_angstrom": 2.171, "formation_energy_ev_per_atom": -1.71, "bulk_modulus_gpa": 43.004, "shear_modulus_gpa": 20.898, "electronic_dielectric_constant": 5.157, "hse06_gap_between_levels_at_gamma_ev": 3.645, "failures": [], "structure_from_the_learned_potential": {"cubic_cell_side_angstrom": 11.777, "positions_angstrom": {"Bi": [[2.508, 10.791, 6.592], [8.008, 7.408, 7.674], [10.385, 2.61, 3.551], [4.05, 7.627, 8.019], [0.749, 11.413, 3.166], [3.838, 2.364, 8.424], [3.042, 8.238, 4.156], [0.843, 5.666, 3.832], [1.407, 1.527, 10.62], [9.851, 9.832, 5.235], [6.352, 1.266, 10.608], [9.814, 1.06, 0.236], [4.193, 4.19, 11.751], [7.618, 5.957, 11.062], [11.01, 11.299, 8.155], [7.615, 1.02, 6.072], [8.52, 6.114, 3.148], [8.362, 9.458, 11.023], [4.912, 5.093, 3.855], [5.074, 7.847, 0.594], [0.942, 2.319, 5.982], [9.637, 2.657, 8.731]], "O": [[3.258, 6.598, 1.079], [0.79, 3.355, 3.906], [1.97, 3.09, 9.301], [2.455, 2.704, 0.392], [5.873, 3.233, 0.909], [3.226, 5.023, 8.118], [9.687, 7.421, 1.871], [0.749, 9.586, 6.867], [8.179, 8.561, 4.697], [3.279, 0.763, 9.697], [5.086, 3.105, 10.014], [8.039, 11.73, 0.597], [3.654, 8.674, 6.137], [7.773, 5.23, 1.359], [1.144, 10.635, 10.092], [7.773, 3.643, 6.954], [6.029, 5.734, 5.814], [11.277, 3.501, 10.804], [0.011, 5.643, 6.006], [9.039, 2.867, 1.144], [2.898, 1.449, 5.498], [6.687, 5.842, 8.464], [8.331, 1.935, 10.32], [9.716, 5.553, 7.978], [10.876, 9.412, 3.475], [4.97, 3.263, 5.099], [5.732, 7.792, 3.504], [7.097, 1.51, 2.747], [6.857, 10.618, 9.844], [1.134, 7.714, 4.953], [7.626, 3.989, 3.575], [6.093, 8.657, 7.872], [5.395, 0.472, 5.472], [11.553, 7.617, 11.672], [0.929, 5.06, 1.155], [3.351, 3.769, 2.761], [3.188, 6.06, 4.547], [7.433, 10.789, 6.97], [5.523, 6.018, 11.352], [0.962, 0.524, 7.263], [11.587, 2.755, 1.611], [3.065, 9.515, 8.62], [7.277, 7.815, 0.262], [8.331, 11.446, 4.469], [9.856, 0.561, 2.423], [6.143, 0.995, 8.445], [11.236, 10.032, 0.796], [2.145, 1.186, 2.651], [9.365, 0.943, 7.443], [1.974, 5.884, 10.516], [10.363, 9.775, 9.925], [1.967, 8.677, 11.387], [10.401, 5.009, 3.283], [1.462, 7.099, 8.031], [10.409, 3.278, 6.179], [11.077, 1.193, 9.457], [4.48, 8.53, 10.43], [6.968, 10.144, 2.55], [2.152, 10.498, 4.446], [11.649, 0.949, 4.666], [10.36, 7.984, 6.446], [8.335, 7.776, 9.669], [0.956, 7.58, 2.18]], "Te": [[6.498, 9.351, 4.211], [4.395, 1.596, 4.338], [1.49, 5.225, 8.796], [5.956, 10.665, 8.14], [6.122, 4.479, 7.223], [9.931, 5.119, 6.176], [3.051, 9.996, 10.464], [10.953, 4.357, 0.65]], "Ti": [[7.399, 3.323, 1.933], [1.608, 6.803, 0.424], [1.91, 2.883, 2.166], [0.408, 7.807, 6.619], [0.012, 9.34, 10.996], [11.116, 8.422, 1.867], [8.026, 0.033, 2.567]]}}, "structure_relaxed_by_dft": {"cubic_cell_side_angstrom": 11.685, "positions_angstrom": {"Bi": [[2.476, 10.781, 6.548], [7.9, 7.326, 7.51], [9.927, 2.367, 3.548], [3.961, 7.577, 7.982], [0.74, 11.453, 3.032], [3.682, 2.345, 8.279], [2.917, 8.273, 4.086], [0.783, 5.718, 3.847], [1.379, 1.453, 10.608], [9.751, 9.814, 5.136], [6.267, 1.346, 10.445], [9.729, 1.065, 0.165], [4.134, 4.21, 11.669], [7.664, 5.904, 10.848], [10.934, 11.192, 8.084], [7.489, 1.09, 6.207], [8.347, 6.029, 3.099], [8.34, 9.408, 10.872], [4.843, 5.105, 3.884], [5.183, 7.807, 0.635], [0.977, 2.453, 5.864], [9.669, 2.704, 8.712]], "O": [[3.35, 6.519, 1.058], [1.379, 3.609, 3.968], [1.779, 2.97, 9.162], [2.322, 2.832, 0.343], [5.955, 3.009, 0.579], [3.078, 4.86, 7.982], [9.907, 7.172, 2.149], [0.726, 9.542, 6.953], [8.163, 8.453, 4.542], [3.292, 0.729, 9.65], [4.996, 3.118, 9.789], [7.889, 11.678, 0.52], [3.561, 8.607, 6.11], [7.822, 5.091, 1.249], [1.133, 10.538, 10.044], [7.674, 3.56, 6.943], [5.992, 5.714, 5.892], [11.133, 3.304, 10.999], [0.011, 5.625, 6.069], [9.054, 2.813, 1.315], [2.846, 1.362, 5.424], [6.636, 5.746, 8.474], [8.286, 2.074, 10.285], [9.579, 5.515, 7.929], [10.89, 9.505, 3.376], [4.756, 3.268, 5.146], [5.718, 7.689, 3.467], [7.142, 1.528, 2.75], [6.826, 10.556, 9.689], [1.015, 7.796, 4.962], [6.96, 4.061, 3.41], [6.002, 8.569, 7.759], [5.331, 0.452, 5.432], [11.506, 7.452, 11.651], [0.962, 5.049, 1.322], [3.702, 3.782, 2.379], [2.895, 6.069, 4.376], [7.454, 10.631, 6.891], [5.585, 5.989, 11.264], [0.905, 0.584, 7.168], [11.527, 2.755, 1.94], [3.087, 9.498, 8.597], [7.44, 7.721, 0.331], [8.163, 11.205, 4.347], [9.762, 0.409, 2.381], [6.231, 1.042, 8.154], [11.083, 9.907, 0.691], [2.29, 1.291, 2.634], [9.3, 0.993, 7.456], [2.06, 5.705, 10.484], [10.331, 9.468, 9.732], [1.986, 8.5, 11.178], [10.046, 4.666, 3.368], [1.452, 7.036, 8.059], [10.346, 3.277, 6.139], [10.971, 1.119, 9.505], [4.534, 8.537, 10.389], [6.789, 10.019, 2.431], [2.026, 10.463, 4.405], [11.584, 1.125, 4.508], [10.222, 7.961, 6.458], [8.189, 7.727, 9.531], [1.169, 7.7, 2.163]], "Te": [[6.471, 9.276, 4.148], [4.358, 1.586, 4.31], [1.415, 5.159, 8.785], [5.941, 10.545, 8.007], [6.03, 4.413, 7.25], [9.856, 5.102, 6.128], [3.058, 9.929, 10.434], [10.851, 4.272, 0.902]], "Ti": [[7.245, 3.282, 1.816], [1.674, 6.737, 0.466], [2.037, 2.998, 2.191], [0.356, 7.784, 6.643], [0.035, 9.156, 10.852], [11.142, 8.37, 1.876], [7.913, 11.645, 2.477]]}}, "run_times": ["melt and quench on the learned potential PET-MAD-S 1.6 (with VASP's single points, to correct its pressure), 6 runs (100 to 103 atoms): 4,706 to 9,519 s each on 4 vCPUs (Intel Xeon).", "r²SCAN+rVV10 relaxation in VASP, 6 runs (100 to 103 atoms): 691 to 4,310 s each on 16 vCPUs (AMD EPYC, Intel Xeon).", "r²SCAN response to a field in VASP, with no result, 2 runs: 4,084 to 8,685 s each on 16 vCPUs (AMD EPYC).", "r²SCAN+rVV10 elastic constants in VASP, 6 runs (100 to 103 atoms): 1,438 to 1,791 s each on 16 vCPUs (AMD EPYC, Intel Xeon).", "HSE06 levels in VASP, 4 runs (100 to 103 atoms): 359 to 458 s each on 16 vCPUs (AMD EPYC, Intel Xeon).", "r²SCAN optical spectrum in VASP, 4 runs (100 to 103 atoms): 449 to 1,057 s each on 16 vCPUs (AMD EPYC, Intel Xeon).", "r²SCAN response to a field in VASP, 2 runs (100 to 103 atoms): 699 to 3,877 s each on 16 vCPUs (AMD EPYC, Intel Xeon).", "r²SCAN response to a field in VASP (again, by damped steps, as the Born charges had missed their sum rule) (100 atoms): 4,038 s on 16 vCPUs (AMD EPYC).", "r²SCAN+rVV10 force constants in VASP (100 atoms): 1,098 s on 16 vCPUs (Intel Xeon).", "r²SCAN response to a field in VASP (again, by damped steps, as the Born charges had missed their sum rule), with no result: 2,498 s on 16 vCPUs (AMD EPYC)."]}